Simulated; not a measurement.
{"fragment": "HCO", "formula": "CHO", "covered_by": "(EtCp)*, 3 in the cell, or 1.8 a nm²", "abbreviations": {"EtCp": "ethylcyclopentadienyl, C7H9"}, "face": "Ru(10-15)", "about": "Part of a network of reactions for the thermal atomic layer deposition of Ru on itself. The slab was cut from the crystal at rev-vdW-DF2's lattice (a = 2.711, c = 4.276 Å), and is 7.2 Å thick, with its lowest 50% of atoms held. It has narrow (0001) terraces, between steps of both close-packed sorts. In rev-vdW-DF2's tests of this slab with Cl, CO and an adatom, a finer k-mesh than the energies' moved an energy of adsorption by up to 0.01 eV (0.6%), a wider cell (where the site was the same) by 0.01 eV (0.6%), and more held layers by 0.13 eV (7.0%), where the percentages are of those energies' mean size.", "method": "Plane-wave PAW DFT in our DFT code. rev-vdW-DF2 made the structures and vibrations, from starts that learned potentials proposed, and r²SCAN+rVV10, optB88-vdW and RPBE are single points on those structures. optB88-vdW is close kin to rev-vdW-DF2, so their agreement shows little. RPBE has no dispersion, so it binds large fragments too weakly, to the slab and to each other. A star marks what is adsorbed. Energies are electronic, with no zero-point energy unless they say so. PET-MAD ran with D3 dispersion. The slab is Ru100, with its lowest 50 atoms held, in a cell of 1.69 nm² by 25 Å, with a dipole correction. Its k-mesh is 2×2 shifted for structures and 2×2 shifted for energies, which are extrapolated from a Gaussian smearing of 0.2 eV. Each energy had a search for lower electronic states. rev-vdW-DF2's also tested for a magnet, and the other methods have spin only where it found one. In a bond or a structure the slab's atoms are marked (s) and the layer's (l), and z is from the slab's highest atom under the layer alone. Atoms count as bonded within 1.22 times the sum of their covalent radii plus 0.1 Å, and hollows of different stacking aren't told apart. Wavenumbers are with the slab held still, so by the reduced mass the stretch of a bond to one of its atoms is too low, by up to about half where that atom is much the lighter. The layer is held still too, so the stretch of a heavy atom's bond to one of its light atoms can be several times too low. The layer's copies are spectators, and whatever the equation names is added to them. Every structure has that same count, which stay whole on the slab but are arranged anew, and its energy is taken against the layer alone, as its own search arranged it, which needn't be the lowest way. What is added can squeeze the spectators into the rest of a small cell, which can cost more than on a wide face at this coverage. Only a metal atom that is added, bare or in a complex, may bond to spectators, and not if one of its ligands is their like. Any other bond to one counts as another species, and so as another step. Whether such a layer would form, or last at a process's temperature, isn't tested here.", "the_layer_alone_in_rev-vdW-DF2": {"copies_by_their_bonds": {"C to 1 Ru (×4)": 2, "C to 1 Ru (×5)": 1}}, "known_errors": ["Against 9 binding energies of H, O and small molecules on Ru, Rh and Ir, derived from measurements, the mean absolute error was 0.33 eV (29% of the mean size) in rev-vdW-DF2, 0.49 (43%) in r²SCAN+rVV10, 0.33 (29%) in optB88-vdW and 0.29 (25%) in RPBE. In rev-vdW-DF2, all of them were too strong. RPBE's error is mostly that of NH₃ and two alkanes, which it binds too weakly or not at all. In rev-vdW-DF2, 7 differences between them of over 0.2 eV (0.61 on average) were 25% off, and 100% had the right sign. So rev-vdW-DF2 missed our pass mark (0.2 eV and 25%, with differences under 50% off and 85% right in sign). Trends between faces are barely tested. No measured case had a halogen, a precursor or a large ligand, or was on Mo or a compound.", "That check is of clean faces. Among spectators only two values were checked, water's binding among O on Ru and CO's barrier to burning among O on Rh (with 0.44 of a layer, against the measured 0.5), and the mean absolute error was 0.18 eV (20% of the mean size) in rev-vdW-DF2, 0.33 (37%) in r²SCAN+rVV10, 0.18 (21%) in optB88-vdW and 0.27 (30%) in RPBE. These are too few for a pass.", "A lower arrangement may exist. A fragment that is no step's reactant has seldom had such a start.", "Of 161 random states and tops on covered faces, a search twice as long from another seed found one lower by over 0.1 eV for 29 (18%), by 1.12 eV at most, and only a higher one for 25. It found one for 1 of the 2 that had none.", "In 14 random cases with no spin in the narrower cells, VASP's r²SCAN+rVV10 gave the saddles' heights over their two ends within 0.008 eV of this program's on average (1.0% of their mean size), and 0.04 eV at worst."], "search": "The learned potential PET-MAD relaxed 66 starts, and then 48 changes to the lowest. Some were set aside, as it broke up (9 starts); it bonded to a spectator (6 starts). Another learned potential relaxed the lowest again. DFT relaxed 4 of the proposed structures.", "reaction": "CH4(g) + H2O(g) → HCO* + 2.5 H2(g)", "its_energy_eV": {"covered": {"rev-vdW-DF2": 0.81, "r²SCAN+rVV10": 0.89, "optB88-vdW": 0.74, "RPBE": 1.53, "range": "0.79 eV, 80% of their mean size (0.15 eV without RPBE)", "signs": "agree"}, "clean": {"rev-vdW-DF2": 0.64, "r²SCAN+rVV10": 0.65, "optB88-vdW": 0.71, "RPBE": 1.53}}, "rise_from_the_clean_face_eV": {"rev-vdW-DF2": 0.17, "r²SCAN+rVV10": 0.23, "optB88-vdW": 0.03, "RPBE": 0.01, "range": "0.22 eV, 200% of their mean size (0.20 eV without RPBE)", "signs": "too near zero to tell"}, "in_rev-vdW-DF2": {"bonded": "C to 2 Ru; O to 1 Ru", "bonded_on_the_clean_face": "C to 3 Ru; H to 1 Ru; O to 2 Ru", "bonds_to_the_slab_Å": {"C1–Ru(s)": [1.95, 2.33], "O3–Ru(s)": [2.11]}, "own_bonds_Å": {"C1–H2": 1.13, "C1–O3": 1.29}, "bader_charge_e": -0.59, "bader_charges_e": {"C1": 0.44, "H2": 0.04, "O3": -1.06}, "work_function_eV": {"the_layer_alone": 3.8, "with_it": 3.9}, "wavenumbers_cm-1": "94 154 255 301 433 636 1134 1287 2699", "to_the_nearest_spectators_Å": ["O3–H(l) 2.53", "C1–H(l) 2.69", "C1–H(l) 2.89"], "structure_Å": "C1 0.00 0.00 1.64; H2 -0.35 -0.81 2.34; O3 -0.21 1.22 2.01; Ru(s) -0.77 1.46 -0.01; Ru(s) 0.58 -0.93 0.03; H(l) -0.68 3.68 2.33; H(l) 2.27 0.38 3.04; H(l) -2.88 -0.11 1.48"}, "notes": ["Some of the clean face's values are from a cell of another width."], "run_times": ["a search for a fragment's layers with the learned potential PET-MAD (260 atoms): 8,901 s on 16 vCPUs (AMD EPYC).", "anneals by molecular dynamics, and relaxations with a learned potential, and not DFT (148 atoms): 145 s on one shared H100.", "relaxations with a learned potential, and not DFT, 2 runs (148 to 151 atoms): 2 s each on one shared H100.", "rev-vdW-DF2 relaxation of a slab in our DFT code, 8 runs (148 to 151 atoms): 426 to 1,396 s each on 16 vCPUs (AMD EPYC, Intel Xeon).", "rev-vdW-DF2 single point on a slab in our DFT code, with a search for lower electronic states, 4 runs (148 to 151 atoms): 83 to 1,580 s each on 16 vCPUs (AMD EPYC, Intel Xeon).", "a search for a fragment's poses with the learned potential PET-MAD (103 atoms): 202 s on 16 vCPUs (AMD EPYC).", "a search for a fragment's poses among spectators with the learned potential PET-MAD (151 atoms): 924 s on 16 vCPUs (AMD EPYC).", "r²SCAN+rVV10 single point on a slab in our DFT code, with a search for lower electronic states, 2 runs (148 to 151 atoms): 333 to 418 s each on 16 vCPUs (AMD EPYC, Intel Xeon).", "optB88-vdW single point on a slab in our DFT code, with a search for lower electronic states, 2 runs (148 to 151 atoms): 77 to 184 s each on 16 vCPUs (AMD EPYC, Intel Xeon).", "RPBE single point on a slab in our DFT code, with a search for lower electronic states, 2 runs (148 to 151 atoms): 81 to 281 s each on 16 vCPUs (Intel Xeon).", "rev-vdW-DF2 force constants of an adsorbate by finite differences in our DFT code (151 atoms): 1,693 s on 16 vCPUs (Intel Xeon)."]}